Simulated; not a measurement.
{"formula": "Cs2LaNpS4", "space_group": "P-3m1", "property": "band gap", "method": {"name": "HSE06, without phonons or spin–orbit coupling", "program": "dft", "known_error": "We have no test on such magnets, and in our tests on four magnetic dioxides of actinides HSE06 missed the measured gap by 0.3 eV on average."}, "notes": ["The least direct gap is taken within one spin.", "HSE06 with spin–orbit coupling isn't set up here for magnets.", "Spin–orbit coupling, which is left out, splits a partly filled f shell, and may change this gap markedly.", "The remaining notes are on the crystal's structure and ground state.", "A partly filled 5f shell has several states in r²SCAN, and a calculation can end in one that is up to 0.1 eV per atom above the lowest, with another gap and another ranking of the magnetic orders.", "The ground state's moments on neptunium are the spins alone, without the orbital moments that spin–orbit coupling brings. The real moments on neptunium, and their order, may be quite different, or they may vanish.", "r²SCAN puts the filled 5f levels of neptunium too high and the empty ones too low, so the real gap may be much wider than r²SCAN's.", "The ground state's two gaps alone don't show whether spin–orbit coupling has inverted the bands.", "r²SCAN+rVV10 can choose the wrong magnetic order, or give one to a crystal that really has none."], "caution": "The crystal's structure or ground state is in some doubt; see the notes after the results.", "values": {"band_gap_eV": 1.44, "gap_type": "indirect", "valence_top_at": "Γ", "conduction_bottom_at": "M", "least_direct_gap_eV": 1.55, "least_direct_gap_at": "M", "band_gap_with_spin_orbit_eV": null}, "structure": {"cell": {"a": 4.246, "c": 16.052}, "sites": [["Cs", "2d", "1/3", "2/3", 0.2523], ["La", "1a", 0, 0, 0], ["Np", "1b", 0, 0, 0.5], ["S", "2d", "1/3", "2/3", 0.5918], ["S", "2d", "1/3", "2/3", 0.9034]], "relaxed_in": "r²SCAN+rVV10", "starting_structure": "a calculated one from the Open Quantum Materials Database"}, "ground_state": {"method": "r²SCAN+rVV10", "program": "dft", "energy_above_hull_meV_per_atom": 2, "band_gap_eV": 0.59, "band_gap_with_spin_orbit_eV": 0.24, "magnetic_order": "ferromagnetic", "kind_of_order_is_decided_in_this_method": false}, "notes_on_the_results": {"notes": ["Both edges belong to the majority spin.", "The remaining notes are on the crystal's structure and ground state.", "The magnetic order is undecided, since the lowest states are too close to rank with confidence."]}, "run_times": {"this_property": ["HSE06 single point with band energies, 2 runs (8 atoms, 30 k-points, bands at 5 k-points, spin-polarised): 4.8 to 7.3 min each on 16 vCPUs (Intel Xeon).", "PBEsol+U single point, 2 runs (8 atoms, 12 k-points, spin-polarised): 14 s to 1.8 min each on 4 vCPUs (Intel Xeon).", "PBEsol+U search for the lowest filling of the orbitals (8 atoms, 12 k-points, spin-polarised, light settings): 28 s on 4 vCPUs (Intel Xeon).", "Together these used 3.4 vCPU-hours."]}}